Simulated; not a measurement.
{"material": "amorphous Al₈₂Si₁₂Hf₆ oxynitride with 50% N", "nominal_atomic_percent": {"Al": 36.09, "Hf": 2.64, "N": 27.99, "O": 27.99, "Si": 5.28}, "how_its_cells_were_made": "The learned potential PET-MAD-S 1.6 cooled 6 melts of about 100 atoms (starting temperature 3300 to 3900 K) at 72 to 86 K/ps, with its pressure corrected to DFT's, to 45% of their starting temperature, and then to 300 K in a few ps. VASP, in r²SCAN+rVV10 without spin, then relaxed each glass's atoms and volume at 0 K. Springs kept the hot anions from pairing. So fast a quench leaves more disorder than a real glass has, and the composition may really crystallise or unmix.", "cell": "Number 3 of 6. One cell's values scatter about the glass's.", "atoms_in_the_cell": {"Al": 36, "Hf": 3, "N": 28, "O": 28, "Si": 5}, "structure": {"method": "A learned potential's quench, last relaxed in r²SCAN+rVV10 by our DFT code.", "cubic_cell_side_angstrom": 10.387, "positions_angstrom": {"Al": [[7.81, 1.35, 9.71], [10.15, 0.49, 1.35], [6.73, 0.59, 5.15], [1.58, 9.58, 3.32], [6.59, 7.53, 2.86], [6.24, 4.43, 2.05], [5.56, 3.8, 9.14], [7.11, 2.75, 7.32], [9.26, 1.7, 6.58], [6.98, 6.33, 7.82], [8.67, 9.18, 3.19], [3.2, 5.12, 0.42], [5.35, 5.67, 4.95], [5.11, 1.99, 0.97], [4.48, 3.13, 6.75], [2.91, 8.64, 7.76], [0.88, 6.45, 2.47], [0.83, 9.95, 6.29], [3.18, 10.04, 0.32], [8.98, 6.14, 4.43], [1.67, 2.17, 7.42], [7.54, 1.42, 2.32], [9.22, 3.94, 2.05], [4.85, 10.2, 3.03], [2.04, 2.19, 0.05], [1.61, 7.25, 10.23], [8.8, 6.76, 1.3], [4.41, 2.7, 4.01], [1.63, 2.05, 4.91], [8.72, 3.97, 8.96], [3.58, 0.51, 5.75], [0.77, 4.45, 9.65], [0.16, 4.59, 6.47], [7.31, 3.54, 4.64], [5.61, 0.05, 7.97], [8.49, 9.4, 7.81]], "Hf": [[1.99, 6.78, 5.39], [6.46, 8.96, 0.08], [3.71, 7.62, 2.74]], "N": [[8.64, 2.24, 8.3], [10.29, 9.86, 2.79], [1.45, 0.42, 7.8], [4.93, 0.94, 4.48], [2.18, 8.81, 9.5], [8.61, 1.21, 0.92], [6.74, 9.62, 6.38], [4.21, 4.4, 8.04], [5.02, 4.84, 0.34], [5.53, 1.96, 7.73], [3.03, 2.24, 6.16], [3.24, 9.65, 2.21], [8.0, 7.79, 4.38], [1.87, 0.19, 4.88], [0.35, 2.73, 6.11], [7.59, 3.27, 2.77], [7.87, 8.3, 1.7], [9.5, 5.74, 2.69], [2.01, 3.8, 0.95], [6.45, 7.21, 9.33], [5.37, 3.83, 5.15], [1.66, 7.73, 3.59], [1.19, 0.58, 0.23], [7.68, 2.1, 5.69], [7.22, 10.14, 8.98], [7.1, 4.51, 8.24], [5.28, 7.42, 1.35], [2.12, 5.72, 9.35]], "O": [[1.96, 5.04, 6.66], [0.07, 6.06, 5.44], [1.73, 5.1, 3.33], [10.07, 4.8, 8.18], [6.19, 6.72, 6.17], [7.64, 0.22, 3.64], [7.34, 5.61, 0.96], [3.62, 1.51, 0.27], [8.19, 7.65, 7.21], [9.48, 10.28, 6.47], [2.56, 6.59, 1.31], [4.06, 9.81, 7.08], [9.58, 4.15, 0.19], [5.89, 0.59, 1.76], [1.53, 2.98, 8.95], [6.37, 2.53, 10.26], [0.19, 2.95, 2.71], [3.43, 6.99, 7.32], [2.61, 2.69, 3.52], [6.17, 5.78, 3.34], [9.86, 9.3, 8.99], [5.37, 8.62, 3.64], [1.53, 8.36, 6.57], [3.85, 6.49, 4.54], [0.12, 7.0, 0.73], [4.73, 9.78, 9.75], [8.27, 4.82, 5.32], [4.94, 3.12, 2.35]], "Si": [[0.91, 10.02, 9.19], [7.2, 8.09, 5.88], [1.64, 3.68, 2.6], [3.0, 5.5, 7.89], [5.93, 6.29, 0.26]]}}, "density": {"method": "The volume that VASP's r²SCAN+rVV10 gave after the learned potential's quench.", "known_error": "It was 4% from the measured density (root mean square) in 45 oxide glasses and dense films.", "g_per_cm3": 3.69}, "thermal_conductivity": {"method": "Calculated by the harmonic theory of Allen and Feldman, in r²SCAN+rVV10 without spin, by our plane-wave PAW DFT code. That relaxed the cell's atoms again at its volume, to 0.003 eV/Å, and found its force constants by perturbation theory, at 500 eV and Γ. They were interpolated to 4×4×4 wavevectors, with the long-ranged forces of the Born charges. A mode's diffusivity sums its couplings to the others by the heat flux, and we gave that sum's delta function a Gaussian's standard deviation of 1.6 meV, which is four spacings of the lower half of the modes. The modes have Bose–Einstein statistics, and the structure is frozen at every temperature. Anharmonicity, the long free paths of sound waves, any electrons' heat and a film's interfaces are left out.", "known_error": "It usually reads low, and it failed its check on films. For about 55 bulk oxide glasses at room temperature, it gave a median 0.8 of the measured value, and 0.65 to 1.1 for eight in ten. About a quarter of those were measured as diffusivities, which we multiplied by our own heat capacities. For 19 oxide and nitride films the median was 0.8 too, but that range was 0.5 to 1.6, and it predicted the changes between one laboratory's films no better than assuming none. In–Zn and In–Ga–Zn oxides read 0.45 to 0.75, and no oxide of Hf or Zr could be checked. Other temperatures are nearly unchecked, and the cold values can be much lower still, as Si₃N₄'s was at 100 K.", "at_300_k_w_per_m_k": 1.28, "along_x_y_and_z_at_300_k_w_per_m_k": [1.33, 1.2, 1.32], "by_temperature_w_per_m_k": {"100 K": 0.464, "150 K": 0.761, "200 K": 0.99, "250 K": 1.16, "300 K": 1.28, "400 K": 1.45, "500 K": 1.54, "600 K": 1.6}}, "dielectric_response": {"method": "Perturbation theory in r²SCAN+rVV10 by our DFT code, on a shifted 2×2×2 mesh, with the ions' part from the harmonic modes at Γ. One soft mode can dominate that part in a cell.", "known_error": "These weren't themselves checked against measurements. In 356 oxide cells both constants were a median 2% above those of a method in VASP, whose static constant erred by about 25% against measured oxides. That one was 1.6 to 1.8 times too high for five of nine films with much La or Zr, and only 0.4 to 0.6 of the four highest measured constants, those of Nb₂O₅, SrTa₂O₆, LaLuO₃ and a bismuth borate.", "electronic_dielectric_constant": 3.66, "static_dielectric_constant": 11.6, "mean_born_charges_e": {"Al": 2.69, "Hf": 4.49, "N": -2.42, "O": -2.07, "Si": 3.04}}, "run_times": ["r²SCAN+rVV10 relaxation, perturbation theory with a field and Allen–Feldman sums in our DFT code (100 atoms): 363 s on 16 vCPUs (AMD EPYC)."]}